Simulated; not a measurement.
{"step": "NH2* + O* → NH* + OH*", "face": "RuAl(100)", "about": "Part of a network of reactions for the thermal atomic layer deposition of RuAl on itself. The slab was cut from the crystal at rev-vdW-DF2's lattice (a = 2.993 Å), and is 8.8 Å thick, with its lowest 57% of atoms held and Al outermost. In rev-vdW-DF2 it had the lowest surface energy of 8 endings of 5 low-index faces that aren't polar, each in its smallest cell, at chemical potentials midway between those of the film's equilibria with its two neighbouring solids. In rev-vdW-DF2's tests of this slab with Cl, CO and an adatom, a finer k-mesh than the energies' moved an energy of adsorption by up to 0.02 eV (0.9%), a wider cell (where the site was the same) by 0.02 eV (0.9%), and more held layers by 0.02 eV (1.2%), where the percentages are of those energies' mean size.", "method": "Plane-wave PAW DFT in our DFT code. rev-vdW-DF2 made the structures and vibrations, from starts that learned potentials proposed, and r²SCAN+rVV10, optB88-vdW and RPBE are single points on those structures. optB88-vdW is close kin to rev-vdW-DF2, so their agreement shows little, and RPBE has no dispersion, so it binds large fragments too weakly. A star marks what is adsorbed. Each fragment is alone in its cell on a clean face, where a film that grows is crowded and rough. Energies are electronic, with no zero-point energy unless they say so. The slab is Al48Ru36, with its lowest 48 atoms held, in a cell of 1.07 nm² by 25 Å, with a dipole correction. Its k-mesh is 2×2 shifted for structures and 3×3 for energies, which are extrapolated from a Gaussian smearing of 0.2 eV. Each energy had a search for lower electronic states. rev-vdW-DF2's also tested for a magnet, and the other methods have spin only where it found one. Wavenumbers are with the slab held still, so by the reduced mass the stretch of a bond to one of its atoms is too low, by up to about half where that atom is much the lighter. Reactants and products are each at their lowest found, and apart, from runs that aren't among those timed here. Atoms count as bonded within 1.22 times the sum of their covalent radii plus 0.1 Å, and hollows of different stacking aren't told apart.", "search": "The learned potential PET-MAD began 18 scans and 40 guesses with the bonds half made, and refined the lowest, which it also tried at 24 other places. Another learned potential climbed from 32 copies of the lowest tops. DFT tried 2 of the lowest paths, and a lower one may exist. Moves between sites and conformers are taken to be faster than the step. One calculator jumped between all these structures, which is the likely cause of any warning on its trajectory's energy.", "known_errors": ["Against 15 barriers of small molecules on Ru, Rh, Ir and NiAl, derived from measurements (three are those of functionals that match molecular beams, one of them RPBE), the mean absolute error was 0.41 eV (46% of the mean size) in rev-vdW-DF2, 0.50 (55%) in r²SCAN+rVV10, 0.35 (39%) in optB88-vdW and 0.16 (18%) in RPBE. On average rev-vdW-DF2 put the 7 from the gas 0.56 eV (77%) too low, the 5 splittings on the surface 0.29 eV (31%) too low and the 3 recombinations 0.28 eV (22%) too high. In rev-vdW-DF2, 29 differences between them of over 0.2 eV (0.87 on average) were 58% off, and 86% had the right sign. So rev-vdW-DF2 missed our pass mark (0.2 eV and 25%, with differences under 50% off and 85% right in sign). RPBE met it. Trends between faces are barely tested. No measured case had a halogen, a precursor or a large ligand, or was on Mo or a silicide.", "A random 162 steps were searched again on PET-MAD alone, about three times as hard and from another seed. In rev-vdW-DF2 its top was over 0.1 eV lower (about 14% of a typical barrier) in 24, and that much higher in 11. Only 10 of the lower ones were converged saddles that lead to the products, and those were at most 0.5 eV lower.", "As a test of the program alone, VASP made r²SCAN+rVV10 single points on the same structures for 1099 steps of smaller fragments without spin. Its barriers differed from our DFT code's by a mean 0.004 eV (0.6% of their mean size), and by at most 0.03."], "outcome": "The top is a saddle that was converged on DFT's forces, with a negative curvature along its mode. DFT relaxations from its two sides gave the structures before and after it. Those could stop at 0.05 eV/Å, so either may be a shelf and no true minimum.", "top_above_the_reactants_eV": {"rev-vdW-DF2": 0.63, "r²SCAN+rVV10": 0.55, "optB88-vdW": 0.69, "RPBE": 0.77, "range": "0.22 eV, 33% of their mean size (0.14 eV without RPBE)"}, "reaction_energy_eV": {"rev-vdW-DF2": 0.59, "r²SCAN+rVV10": 0.52, "optB88-vdW": 0.65, "RPBE": 0.69, "range": "0.17 eV, 28% of their mean size (0.13 eV without RPBE)", "signs": "agree"}, "rates": {"about": "By transition-state theory, at kT/h over the highest in free energy of the top and the two sides, with no tunnelling, diffusion or count of equivalent paths. Where two fragments meet, a constant is per site, and is to be multiplied by both coverages. The adsorbate's atoms vibrate harmonically on a rigid slab, with imaginary modes and those under 50 cm⁻¹ raised to that, which understates the entropy of what is loosely bound.", "°C": [200, 300, 400], "forward": {"rev-vdW-DF2_zero_point_change_to_the_top_eV": -0.07, "rev-vdW-DF2_prefactor_over_the_top_at_300_°C_per_s": "7.5e+12", "log10_rate_constant_per_s": {"rev-vdW-DF2": [6.8, 7.9, 8.7], "r²SCAN+rVV10": [7.7, 8.7, 9.4], "optB88-vdW": [6.2, 7.4, 8.3], "RPBE": [5.3, 6.7, 7.7], "range": [2.4, 2.0, 1.7], "range_without_RPBE": [1.5, 1.3, 1.1]}}, "backward": {"rev-vdW-DF2_zero_point_change_to_the_top_eV": -0.03, "rev-vdW-DF2_prefactor_over_the_top_at_300_°C_per_s": "8.2e+12", "log10_rate_constant_per_s": {"rev-vdW-DF2": [12.7, 12.8, 12.8], "r²SCAN+rVV10": [12.9, 12.9, 13.0], "optB88-vdW": [12.8, 12.8, 12.9], "RPBE": [12.3, 12.5, 12.6], "range": [0.6, 0.4, 0.4], "range_without_RPBE": [0.2, 0.1, 0.2]}}}, "in_rev-vdW-DF2": {"apart": {"NH2*": "N to 2 Al", "O*": "O to 2 Al", "NH*": "N to 2 Al", "OH*": "O to 2 Al"}, "along_the_path": {"before": {"eV_against_the_top_on_the_structures_mesh": -0.9, "parting_N1–H3_Å": 1.03, "forming_H3–O4_Å": 1.99, "bonded": "N to 2 Al; O to 2 Al"}, "top": {"eV_against_the_top_on_the_structures_mesh": 0.0, "parting_N1–H3_Å": 3.86, "forming_H3–O4_Å": 0.97, "bonded": "N to 2 Al; O to 2 Al"}, "after": {"eV_against_the_top_on_the_structures_mesh": -0.03, "parting_N1–H3_Å": 4.42, "forming_H3–O4_Å": 0.98, "bonded": "N to 2 Al; O to 2 Al"}}, "at_the_top": {"bonds_to_the_slab_Å": {"N1–Al(s)": [1.88, 1.88], "O4–Al(s)": [1.95, 1.95]}, "own_bonds_Å": {"N1–H2": 1.03, "H3–O4": 0.97}, "bader_charge_e": -2.37, "bader_charges_e": {"N1": -1.75, "H2": 0.31, "H3": 0.55, "O4": -1.48}, "work_function_eV": {"clean": 3.36, "with_it": 3.23}, "largest_move_of_a_slab_atom_Å": 0.19, "wavenumbers_cm-1": "308i 168 169 232 404 490 504 609 777 816 3331 3630", "structure_Å": "N1 0.00 0.00 1.13; H2 0.58 -0.39 1.88; H3 -3.02 2.01 2.46; O4 -2.91 1.94 1.49; Al(s) -1.30 -0.88 0.11; Al(s) 0.31 1.54 0.11; Al(s) -2.21 3.11 0.11; Al(s) -3.72 0.84 0.11"}}, "notes_on_the_results": {"doubts": ["The minimum just before the top, with the reactants side by side, lies 0.31 eV below them apart, so the barrier from there is that much higher."]}, "run_times": ["a search for a fragment's poses with the learned potential PET-MAD (87 atoms): 105 s on 16 vCPUs (AMD EPYC).", "a search for a step's saddles with the learned potential PET-MAD (88 atoms): 1,353 s on 16 vCPUs (AMD EPYC).", "rev-vdW-DF2 search for a saddle and its ends in our DFT code, with the learned potential PET-MAD choosing the steps (88 atoms): 1,649 s on 16 vCPUs (AMD EPYC).", "rev-vdW-DF2 relaxation of a slab in our DFT code (84 atoms): 28 s on 16 vCPUs (AMD EPYC).", "rev-vdW-DF2 single point on a slab in our DFT code, with a search for lower electronic states, 3 runs (84 to 88 atoms): 19 to 273 s each on 16 vCPUs (AMD EPYC).", "r²SCAN+rVV10 single point on a slab in our DFT code, with a search for lower electronic states, 2 runs (84 to 88 atoms): 89 to 174 s each on 16 vCPUs (AMD EPYC).", "optB88-vdW single point on a slab in our DFT code, with a search for lower electronic states, 2 runs (84 to 88 atoms): 42 to 58 s each on 16 vCPUs (AMD EPYC).", "RPBE single point on a slab in our DFT code, with a search for lower electronic states, 2 runs (84 to 88 atoms): 21 to 36 s each on 16 vCPUs (AMD EPYC).", "searches for saddles and their ends with a learned potential, and not DFT (88 atoms): 24 s on one shared H100.", "rev-vdW-DF2 force constants of an adsorbate by finite differences in our DFT code (88 atoms): 374 s on 16 vCPUs (AMD EPYC)."]}